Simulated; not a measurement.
{"formula": "La2RhCuGe2", "space_group": "P-6m2", "property": "optical response and colour of a metal", "method": {"name": "r²SCAN", "program": "dft", "known_error": "In our tests on 21 metals, its reflectance near 633 nm missed the measured one by 4 percentage points in the median, but by 19 to 28 in copper, TiN and AuAl₂, and in an earlier test by 38 in VN."}, "notes": ["The spectrum is that of independent particles, without local fields or spin–orbit coupling. The free electrons' damping isn't calculated, but taken as 0.1 eV. The transitions between bands are smeared by 0.1 eV, and their lifetimes, which would smooth peaks and dips, are left out.", "A reflectance is a flat surface's at normal incidence, and the colour is that of its mirror reflection in daylight. They and ε are means over polarisations. The film is free-standing and has that mean ε, and the sunlight is AM1.5G. The sphere is far smaller than the wavelength, and a value for a range is a mean over photon energy. The dip is the lowest clear local minimum from 390 to 750 nm, and its place is only rough.", "r²SCAN misplaces the f levels of La, so the transitions from or to them are unreliable.", "The lowest plasmon is taken as the first energy at which ε₁ rises through zero with an ε₂ under 2, or under 5 if that zero is sharp. The strongest peak of energy loss can lie far higher. Over 8 eV ε₁ often grazes zero, so the plasmon can be many eV wide, and another zero could have counted. Its energy hasn't been tested against measurement."], "structure": {"cell": {"a": 4.245, "c": 8.6}, "sites": [["La", "2g", 0, 0, 0.247], ["Rh", "1c", "1/3", "2/3", 0], ["Cu", "1f", "2/3", "1/3", 0.5], ["Ge", "1d", "1/3", "2/3", 0.5], ["Ge", "1e", "2/3", "1/3", 0]], "relaxed_in": "r²SCAN", "starting_structure": "a calculated one from the Open Quantum Materials Database"}, "values": {"unscreened_plasma_energy_of_free_electrons_eV": 3.75, "least_unscreened_plasma_energy_over_polarisations_eV": 1.92, "polarisation_of_plasmon_and_onset": "across c", "lowest_plasmon_eV": 13.0, "interband_onset_eV": null, "reflectance_percent": {"450 nm": 47, "550 nm": 42, "633 nm": 49, "650 nm": 56}, "permittivity_at_633_nm": {"ε1": -2.7, "ε2": 8.2}, "dip_in_reflectance": {"wavelength_nm": 500, "reflectance_percent": 35}, "interband_ε2": {"0.5 eV": 34, "0.75 eV": 41, "1 eV": 48, "1.25 eV": 22, "1.5 eV": 21, "2 eV": 8.1, "3 eV": 11, "5 eV": 8.2}, "plasmonic_quality_−ε1/ε2_at_633_nm": 0.33, "colour_CIELAB": {"L*": 70, "a*": 9, "b*": -4, "C*": 10}, "sunlight_absorbed_by_an_opaque_piece_percent": 44, "daylight_through_a_10_nm_film_percent": 42, "width_of_hyperbolic_range_eV": 0.06, "absorption_of_a_small_sphere_in_water_um2_per_um3": {"400 to 700 nm": 21, "700 to 1350 nm": 5.3}, "mean_interband_ε2_from_800_to_2500_nm": 34}, "ground_state": {"method": "r²SCAN", "program": "dft", "energy_above_hull_meV_per_atom": 38, "magnetic_order": "none"}, "notes_on_the_results": {"notes": ["The free electrons' plasma energy is 3.75 eV (4.4 across c and 1.9 along c). The plasmon is given for light polarised across c, where the crystal conducts best. That polarisation's ε₁ first rises through zero at 0.77 eV, but with an ε₂ of 53 that is too damped to count as a plasmon. The lowest zero that is sharp, or has little loss, is the plasmon at 13.00 eV.", "Up to 8 eV, the mean ε₂ of the transitions between bands has local peaks of 52 at 0.9 eV and 15 at 2.8 eV. For light polarised across c, the ε₂ of the transitions between bands is already over 1 at 0.3 eV, the lowest energy that is looked at, so no onset is given. A clear window, in which it stays under 1 just above the plasmon, is looked for only where the plasmon lies under 5 eV.", "At 633 nm, by axis, ε is −4.5 + 7.4i across c and 0.73 + 9.8i along c. Depending on the polarisation, it reflects 54% across c and 40% along c, a contrast of 13 points by the unrounded values.", "Between 0.5 and 5 eV, a small sphere of it in water absorbs with its most prominent peak at 1.97 eV, where its cross-section for each volume is 25 μm² per μm³ and ε is −4.0 + 7.4i for the polarisation that absorbs most. By 5 eV that cross-section has risen further, to 59. The sphere's plasmon needs ε₁ near −3.5 and a small ε₂.", "From 0.35 eV to 0.41 eV the crystal is hyperbolic: ε₁ is negative for one polarisation and positive for another, and in both larger in size than ε₂. The loss matters least at 0.37 eV, where ε is −80 + 58i across c and 19 + 14i along c. Its lower end is set by the positive ε₁, and just beyond it ε is 12 + 14i along c. Its upper end is set by the negative ε₁, and just beyond it ε is −49 + 52i across c."]}, "run_times": {"this_property": ["r²SCAN single point with independent-particle optics (6 atoms, 500 k-points, 112 bands, k·p interpolation between the k-points): 60 s on 4 vCPUs (AMD EPYC)."]}}